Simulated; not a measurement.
{"reaction": "Ge(NEtMe)2 → Ge(NEtMe) + NEtMe", "what": "Loss of NEtMe from bis(ethylmethylamido)germanium as a radical, in the gas", "ligands": {"NEtMe": "ethylmethylamido"}, "about": "Each species is calculated as one uncharged molecule in vacuum, in its lowest form found, whatever its form in a real solid, liquid or vapour. Molecules are chosen to fill series, and some have never been made.", "series": ["Loss of NEtMe from M(NEtMe)2 as a radical, in the gas", "Loss of X from GeX2 as a radical, in the gas"], "method": {"program": "The DFT code, in Gaussian basis sets, with all electrons and scalar relativity (X2C).", "structures": "Shapes, conformers and spins were searched with the learned potential OrbMol-v2. The lowest few of each spin were then relaxed in PBE0-D3(BJ), which also gave the harmonic vibrations. That used x2c-TZVPPall on C and H, and the energies' basis on other atoms.", "energies": "Single points on those structures, each with a search for lower electronic states, in x2c-TZVPPall (quadruple zeta from K on) with added diffuse functions, and with no counterpoise correction. Open shells are unrestricted, and so is a singlet where that lowers it. Each species has the spin that is lowest in ωB97M-V, which is the main method. ωB97M(2) is a double hybrid.", "CCSD(T)": "On restricted Hartree–Fock orbitals, in x2c-TZVPPall, plus MP2's change on going to x2c-QZVPPall with added diffuse functions. Hf to Hg instead have cc-pwCVTZ-PP and cc-pwCVQZ-PP, with core potentials. The valence is correlated, with any shells just under it, and the rest is frozen. It isn't extrapolated to a complete basis.", "thermal_terms": "An ideal gas at 1 bar, of rigid rotors with PBE0-D3(BJ)'s unscaled harmonic vibrations. The entropy of modes under about 100 cm⁻¹ is damped by Grimme's formula. Only one conformer counts, so entropies and free energies of floppy molecules are rough. All the methods share these terms, and the spin–orbit shift.", "charges_and_bond_orders": "Intrinsic charges and spin populations come from the DFT code's own form of intrinsic atomic orbitals, and bond orders are Wiberg–Mayer indices in similar orbitals.", "spin_orbit_coupling": "Only degenerate radicals' first-order lowering is counted, from their PBE0 orbitals, or for a free atom from the DFT code's built-in PBE atom."}, "check_against_measurements": "This reaction counts as unchecked, as the check had too few cases like it. On 36 measured main-group bond enthalpies (nearly all to H, halogens or alkyls, and none of them to Ga or In), ωB97M-V is off by a mean of 10 kJ/mol (3.1%), and passes the marks that were set beforehand.", "check_of_the_search": "Of 139 random reactions that were searched again, with 2.5 times the effort and other random starts, 0 of 263 species and 2 of 32 saddles came out over 4 kJ/mol lower. The largest fall in a barrier was 41 kJ/mol (13%). The reaction enthalpies moved by a mean of 0.1 kJ/mol (0.04%). That leaves out 1 whose repeat hadn't ended.", "products_less_reactants": {"enthalpy_at_298_K_kJ_per_mol": {"ωB97M-V": 283.5, "PBE0-D3(BJ)": 272.9, "r²SCAN-D4": 264.6, "ωB97M(2)": 293.9, "CCSD(T)": 289.1}, "agreement": "The 5 values agree on its sign. They span 29 kJ/mol, or 10% of ωB97M-V's.", "its_parts_kJ_per_mol": {"ωB97M-V electronic energy": 295.3, "spin–orbit shift": 0.0, "PBE0-D3(BJ) zero-point energy": -13.7, "heating to 298 K": 1.9}, "PBE0-D3(BJ)_entropy_at_298_K_J_per_mol_K": 211, "ωB97M-V_Gibbs_energy_at_1_bar_kJ_per_mol": {"298 K": 221, "500 K": 177, "700 K": 134}, "D3(BJ)_dispersion's_part_of_PBE0's_value_kJ_per_mol": 16.3}, "the_broken_bond_in_PBE0-D3(BJ)": {"ligand": "NEtMe", "distances_Å": {"Ge–N": 1.842}, "bond_order": 1.06, "relaxed_force_constant_N_per_m": 324, "ligand's_intrinsic_charge_e": -0.26, "ligand's_Bader_charge_e": -0.53, "electronic_energy_to_part_the_unrelaxed_fragments_kJ_per_mol": 298, "their_relaxation_afterwards_kJ_per_mol": {"the rest": -5, "the ligand": -9}}, "ceilings_on_the_rate": {"method": "A rough ceiling, as no path was searched: the equilibrium constant, times the rate at which the two products would rejoin if every collision of hard spheres 5 Å across did so, and at most kT/h. A barrier to rejoining, a change of spin or the need to line up makes the real rate lower, perhaps by powers of ten. It's the forward rate alone, in the high-pressure limit, so a small molecule at a reactor's pressure can be far slower, and a surface far faster. The rates aren't checked against measurements, and an error of 10 kJ/mol changes one 8-fold at 300 °C. The methods share their entropies, whose error can be tenfold too, and isn't in the spread.", "200 °C": {"log10_of_the_rate_per_s": {"ωB97M-V": -10.4, "PBE0-D3(BJ)": -9.3, "r²SCAN-D4": -8.3, "ωB97M(2)": -11.6, "CCSD(T)": -11.0}, "spread_across_methods_in_powers_of_ten": 3.2, "in_ωB97M-V": {"set_by": "the products' parting", "ΔH_kJ_per_mol": 282, "log10_of_the_prefactor_of_exp(−ΔH/RT)_per_s": 20.7}}, "300 °C": {"log10_of_the_rate_per_s": {"ωB97M-V": -5.0, "PBE0-D3(BJ)": -4.0, "r²SCAN-D4": -3.3, "ωB97M(2)": -5.9, "CCSD(T)": -5.5}, "spread_across_methods_in_powers_of_ten": 2.7, "in_ωB97M-V": {"set_by": "the products' parting", "ΔH_kJ_per_mol": 281, "log10_of_the_prefactor_of_exp(−ΔH/RT)_per_s": 20.6}}, "400 °C": {"log10_of_the_rate_per_s": {"ωB97M-V": -1.2, "PBE0-D3(BJ)": -0.4, "r²SCAN-D4": 0.3, "ωB97M(2)": -2.0, "CCSD(T)": -1.6}, "spread_across_methods_in_powers_of_ten": 2.3, "in_ωB97M-V": {"set_by": "the products' parting", "ΔH_kJ_per_mol": 280, "log10_of_the_prefactor_of_exp(−ΔH/RT)_per_s": 20.5}}}, "species": [{"species": "Ge(NEtMe)2", "name": "bis(ethylmethylamido)germanium", "formula": "C6H16GeN2", "spin": "singlet", "spins_tried": ["singlet", "triplet"], "starts_relaxed": {"by the learned potential": 38, "by DFT, until clearly higher": 5}, "in_PBE0-D3(BJ)": {"bonds_to_the_centre": [{"ligand": "NEtMe", "count": 2, "distances_Å": {"Ge–N": 1.842}, "bond_order": 1.06, "relaxed_force_constant_N_per_m": 324, "ligand's_intrinsic_charge_e": -0.26}], "angles_degrees": {"N–Ge–N": [102]}, "centre's_charge_e": {"intrinsic": 0.52, "Bader": 1.05}, "dipole_moment_D": 1.13, "highest_filled_level_eV": -5.83, "orbital_gap_eV": 4.84, "zero_point_energy_kJ_per_mol": 581.0, "entropy_at_298_K_J_per_mol_K": 460, "strongest_harmonic_infrared_bands_[cm⁻¹,km/mol]": [[1024, 178], [1243, 114], [2979, 172], [2989, 168], [3123, 123]], "atoms_Å": "Ge 0.000 0.000 0.000; C -3.624 -1.011 0.882; C -2.493 -0.079 1.287; N -1.182 -0.687 1.235; C -0.930 -1.639 2.287; H -3.478 -1.368 -0.139; H -3.679 -1.881 1.539; H -4.586 -0.496 0.934; H -2.683 0.302 2.302; H -2.494 0.792 0.621; H 0.136 -1.850 2.363; H -1.258 -1.229 3.251; H -1.453 -2.594 2.147; C 3.690 -1.118 0.271; C 2.525 -1.005 -0.701; N 1.244 -1.353 -0.128; C 1.064 -2.764 0.103; H 3.802 -2.139 0.641; H 3.535 -0.462 1.130; H 4.627 -0.837 -0.215; H 2.468 0.027 -1.069; H 2.722 -1.639 -1.578; H 1.397 -3.333 -0.774; H 0.012 -2.992 0.266; H 1.628 -3.141 0.967"}}, {"species": "Ge(NEtMe)", "name": "(ethylmethylamido)germanium", "formula": "C3H8GeN", "spin": "doublet", "⟨S²⟩_in_ωB97M-V": 0.754, "spins_tried": ["doublet", "quartet"], "starts_relaxed": {"by the learned potential": 50, "by DFT, until clearly higher": 4}, "in_PBE0-D3(BJ)": {"bonds_to_the_centre": [{"ligand": "NEtMe", "count": 1, "distances_Å": {"Ge–N": 1.818}, "bond_order": 1.26, "relaxed_force_constant_N_per_m": 365, "ligand's_intrinsic_charge_e": -0.17}], "centre's_charge_e": {"intrinsic": 0.17, "Bader": 0.48}, "centre's_intrinsic_spin_population": 1.02, "dipole_moment_D": 1.79, "highest_filled_level_eV": -4.47, "orbital_gap_eV": 2.75, "zero_point_energy_kJ_per_mol": 289.6, "entropy_at_298_K_J_per_mol_K": 357, "strongest_harmonic_infrared_bands_[cm⁻¹,km/mol]": [[1029, 66], [1216, 35], [3001, 128], [3059, 36], [3126, 33]], "atoms_Å": "Ge 0.000 0.000 0.000; C -1.398 3.314 1.477; C -0.344 2.254 1.752; N -0.750 0.908 1.386; C -1.791 0.353 2.223; H -1.658 3.325 0.417; H -2.310 3.143 2.051; H -1.018 4.301 1.748; H -0.078 2.268 2.818; H 0.564 2.492 1.194; H -1.993 -0.676 1.929; H -1.487 0.359 3.278; H -2.727 0.917 2.144"}}, {"species": "NEtMe", "name": "ethylmethylaminyl radical", "formula": "C3H8N", "smiles": "CC[N]C", "spin": "doublet", "⟨S²⟩_in_ωB97M-V": 0.754}], "run_times": ["search over shapes, conformers and spins, with the learned potential OrbMol-v2, 3 runs (12 to 25 atoms): 22 to 231 s each on 4 vCPUs (AMD EPYC, Intel Xeon).", "PBE0-D3(BJ) relaxations and vibrations, in the DFT code (25 atoms): 435 s on 8 vCPUs (AMD EPYC).", "single points in four functionals, with PBE0's charges and bond orders, in the DFT code (25 atoms): 202 s on 8 vCPUs (AMD EPYC).", "PBE0-D3(BJ) relaxations and vibrations, in the DFT code, 2 runs (12 to 13 atoms): 32 to 435 s each on 4 vCPUs (AMD EPYC).", "single points in four functionals, with PBE0's charges and bond orders, in the DFT code, 2 runs (12 to 13 atoms): 47 to 165 s each on 4 vCPUs (AMD EPYC, Intel Xeon).", "CCSD(T) in a triple-zeta basis, and MP2 in a quadruple-zeta one, in the DFT code (25 atoms): 25 s on one H200.", "CCSD(T) in a triple-zeta basis, and MP2 in a quadruple-zeta one, in the DFT code (13 atoms): 300 s on 16 vCPUs (AMD EPYC).", "CCSD(T) in a triple-zeta basis, and MP2 in a quadruple-zeta one, in the DFT code (12 atoms): 94 s on 8 vCPUs (AMD EPYC).", "PBE0-D3(BJ) single points of the two unrelaxed fragments, in the DFT code (13 atoms): 13 s on 8 vCPUs (AMD EPYC)."]}